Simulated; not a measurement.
{"material": "amorphous Ge₀.₇Zr₀.₃O₂ on GaN", "family": "amorphous insulators on GaN and silicon carbide", "design": {"channel": "GaN", "host": "Ge", "guest": "Zr", "share": 0.3, "nitrogen": 0}, "what": "one periodic stack of amorphous Ge₀.₇Zr₀.₃O₂ and GaN(0001), with two interfaces", "formula": "Ga120Zr12Ge28H18N120O89", "method": "Quenched from the melt with the learned potential PET-MAD, and partly relaxed in r²SCAN with the channel's inner planes held. The barriers use this stack's line-up, HSE06 edges for the channel, and dielectric-dependent PBE0 edges for the vibrating glass. The channel is two mirrored halves, whose backs are capped with hydrogen and face each other across a gap.", "check_against_measurements": {"summary": "Barriers for holes were compared with 18 photoemission values from three groups, mostly of simple oxides on GaN. A change of insulator within one group's values was 0.63 eV off, against 1.03 eV for predicting no change, but among the metal oxides alone it was hardly better than predicting no change. Barriers for electrons failed the same check (1.6 eV off, no better than no change), and oxynitrides, the interface's own dipole and the other properties are unchecked.", "properties": {"barrier for holes": {"bar": "missed, with an error in a change of 0.63 eV, where 0.5 was allowed and predicting no change gives 1.03", "least_change_taken_as_resolved": "0.65 eV"}}, "failed": {"barrier for electrons": "an error in a change of 1.63 eV, against a bar of 0.50 and 1.60 for predicting no change"}}, "known_limit": "Against 12 measured cases on GaN and SiC, ten of this method's conduction edges were within about 0.8 eV, as often high as low. MgO's was about 3 eV too low, and that of an oxide of Al and Ti 1.5 eV too high. So a change in the barrier for electrons between insulators was no better than predicting none.", "caveats": ["By our own rule, a cell is partly crystallised if its cations' strongest Bragg peak is over half a perfect crystal's. Glassy ones have 0.15 to 0.4 of it, and some lie between.", "The hybrid's gaps of these glasses can miss those of real films by about 2 eV either way. Silica's is 9.9 eV against a measured 8.9 (Afanas'ev and Stesmans, 2000), and MgO's barriers on GaN are 2.3 eV for holes and 0.1 for electrons, against a measured 1.2 and 2.8 (Supardan and colleagues, 2019)."], "quench_ps": 13.8, "partly_crystallised": false, "strongest_bragg_peak_of_the_cations": 0.227, "barriers_ev": {"electrons": 1.789, "holes": 1.397}, "r2scan_gap_at_one_k_point_ev": 2.151, "largest_force_left_ev_angstrom": 0.065, "structure_from_learned_potential": {"lattice_angstrom": [[9.567, 5.524, 0.0], [-9.567, 5.524, 0.0], [0.0, 0.0, 47.837]], "sites_fractional": [["Ga", 0.9944, 0.5071, 0.5873], ["Ga", 0.168, 0.8377, 0.5851], ["Ga", 0.0008, 0.0055, 0.5868], ["Ga", 0.1712, 0.338, 0.5877], ["Ga", 0.3301, 0.6686, 0.5871], ["Ga", 0.3307, 0.1692, 0.5857], ["Ga", 0.5014, 0.5097, 0.5863], ["Ga", 0.6669, 0.8393, 0.5856], ["Ga", 0.5007, 0.0045, 0.5851], ["Ga", 0.6601, 0.3347, 0.5869], ["Ga", 0.8343, 0.675, 0.5851], ["Ga", 0.8319, 0.1692, 0.5866], ["N", 0.163, 0.6673, 0.5727], ["N", 0.3359, 0.0049, 0.5724], ["N", 0.1642, 0.1701, 0.5725], ["N", 0.3343, 0.5063, 0.5731], ["N", 0.4994, 0.8359, 0.5729], ["N", 0.497, 0.3399, 0.5733], ["N", 0.6692, 0.675, 0.5726], ["N", 0.8332, 0.0035, 0.5727], ["N", 0.666, 0.1711, 0.5728], ["N", 0.8262, 0.5032, 0.5731], ["N", 0.0014, 0.8389, 0.5731], ["N", 0.0007, 0.3394, 0.5756], ["Ga", 0.1663, 0.6662, 0.5323], ["Ga", 0.334, 0.0009, 0.5319], ["Ga", 0.1662, 0.1673, 0.5323], ["Ga", 0.3333, 0.5008, 0.5325], ["Ga", 0.4996, 0.8331, 0.5322], ["Ga", 0.4997, 0.3343, 0.5325], ["Ga", 0.6668, 0.6676, 0.5319], ["Ga", 0.8335, 0.0004, 0.5322], ["Ga", 0.6667, 0.1673, 0.5322], ["Ga", 0.8322, 0.4999, 0.5323], ["Ga", 0.0005, 0.8345, 0.5321], ["Ga", 0.0007, 0.3344, 0.5334], ["N", 0.0, 0.5, 0.5189], ["N", 0.1667, 0.8333, 0.5189], ["N", 0.0, 0.0, 0.5189], ["N", 0.1667, 0.3333, 0.5189], ["N", 0.3333, 0.6667, 0.5189], ["N", 0.3333, 0.1667, 0.5189], ["N", 0.5, 0.5, 0.5189], ["N", 0.6667, 0.8333, 0.5189], ["N", 0.5, 0.0, 0.5189], ["N", 0.6667, 0.3333, 0.5189], ["N", 0.8333, 0.6667, 0.5189], ["N", 0.8333, 0.1667, 0.5189], ["Ga", 0.0, 0.5, 0.4779], ["Ga", 0.1667, 0.8333, 0.4779], ["Ga", 0.0, 0.0, 0.4779], ["Ga", 0.1667, 0.3333, 0.4779], ["Ga", 0.3333, 0.6667, 0.4779], ["Ga", 0.3333, 0.1667, 0.4779], ["Ga", 0.5, 0.5, 0.4779], ["Ga", 0.6667, 0.8333, 0.4779], ["Ga", 0.5, 0.0, 0.4779], ["Ga", 0.6667, 0.3333, 0.4779], ["Ga", 0.8333, 0.6667, 0.4779], ["Ga", 0.8333, 0.1667, 0.4779], ["N", 0.1667, 0.6667, 0.4646], ["N", 0.3333, 1.0, 0.4646], ["N", 0.1667, 0.1667, 0.4646], ["N", 0.3333, 0.5, 0.4646], ["N", 0.5, 0.8333, 0.4646], ["N", 0.5, 0.3333, 0.4646], ["N", 0.6667, 0.6667, 0.4646], ["N", 0.8333, 1.0, 0.4646], ["N", 0.6667, 0.1667, 0.4646], ["N", 0.8333, 0.5, 0.4646], ["N", 0.0, 0.8333, 0.4646], ["N", 1.0, 0.3333, 0.4646], ["Ga", 0.1667, 0.6667, 0.4237], ["Ga", 0.3333, 1.0, 0.4237], ["Ga", 0.1667, 0.1667, 0.4237], ["Ga", 0.3333, 0.5, 0.4237], ["Ga", 0.5, 0.8333, 0.4237], ["Ga", 0.5, 0.3333, 0.4237], ["Ga", 0.6667, 0.6667, 0.4237], ["Ga", 0.8333, 1.0, 0.4237], ["Ga", 0.6667, 0.1667, 0.4237], ["Ga", 0.8333, 0.5, 0.4237], ["Ga", 0.0, 0.8333, 0.4237], ["Ga", 1.0, 0.3333, 0.4237], ["N", 0.0, 0.5, 0.4103], ["N", 0.1667, 0.8333, 0.4103], ["N", 0.0, 0.0, 0.4103], ["N", 0.1667, 0.3333, 0.4103], ["N", 0.3333, 0.6667, 0.4103], ["N", 0.3333, 0.1667, 0.4103], ["N", 0.5, 0.5, 0.4103], ["N", 0.6667, 0.8333, 0.4103], ["N", 0.5, 0.0, 0.4103], ["N", 0.6667, 0.3333, 0.4103], ["N", 0.8333, 0.6667, 0.4103], ["N", 0.8333, 0.1667, 0.4103], ["Ga", 0.0, 0.5, 0.3694], ["Ga", 0.1667, 0.8333, 0.3694], ["Ga", 0.0, 0.0, 0.3694], ["Ga", 0.1667, 0.3333, 0.3694], ["Ga", 0.3333, 0.6667, 0.3694], ["Ga", 0.3333, 0.1667, 0.3694], ["Ga", 0.5, 0.5, 0.3694], ["Ga", 0.6667, 0.8333, 0.3694], ["Ga", 0.5, 0.0, 0.3694], ["Ga", 0.6667, 0.3333, 0.3694], ["Ga", 0.8333, 0.6667, 0.3694], ["Ga", 0.8333, 0.1667, 0.3694], ["N", 0.1667, 0.6667, 0.356], ["N", 0.3333, 1.0, 0.356], ["N", 0.1667, 0.1667, 0.356], ["N", 0.3333, 0.5, 0.356], ["N", 0.5, 0.8333, 0.356], ["N", 0.5, 0.3333, 0.356], ["N", 0.6667, 0.6667, 0.356], ["N", 0.8333, 1.0, 0.356], ["N", 0.6667, 0.1667, 0.356], ["N", 0.8333, 0.5, 0.356], ["N", 0.0, 0.8333, 0.356], ["N", 1.0, 0.3333, 0.356], ["H", 0.3333, 1.0, 0.3347], ["H", 0.1667, 0.1667, 0.3347], ["H", 0.3333, 0.5, 0.3347], ["H", 0.5, 0.8333, 0.3347], ["H", 0.6667, 0.6667, 0.3347], ["H", 0.6667, 0.1667, 0.3347], ["H", 0.8333, 0.5, 0.3347], ["H", 0.0, 0.8333, 0.3347], ["H", 1.0, 0.3333, 0.3347], ["Ga", 0.0009, 0.4965, 0.0018], ["Ga", 0.1686, 0.8313, 0.0002], ["Ga", 0.0023, 0.0004, 0.0014], ["Ga", 0.1703, 0.3305, 0.9988], ["Ga", 0.3335, 0.6632, 0.0019], ["Ga", 0.3345, 0.1679, 0.9993], ["Ga", 0.5095, 0.5, 0.999], ["Ga", 0.6617, 0.8296, 0.0008], ["Ga", 0.5, 0.9928, 0.9991], ["Ga", 0.6668, 0.329, 0.0019], ["Ga", 0.8441, 0.6697, 0.9997], ["Ga", 0.8366, 0.1655, 0.0012], ["N", 0.168, 0.6645, 0.0145], ["N", 0.3375, 0.0005, 0.0118], ["N", 0.1709, 0.1686, 0.0141], ["N", 0.3412, 0.4991, 0.0126], ["N", 0.4971, 0.831, 0.0143], ["N", 0.502, 0.333, 0.014], ["N", 0.6744, 0.6672, 0.0126], ["N", 0.8303, 0.995, 0.0134], ["N", 0.6642, 0.1599, 0.0137], ["N", 0.8341, 0.4986, 0.0131], ["N", 0.0047, 0.8345, 0.0142], ["N", 0.0042, 0.3309, 0.014], ["Ga", 0.167, 0.6668, 0.0548], ["Ga", 0.3343, 0.0006, 0.0535], ["Ga", 0.1679, 0.1678, 0.0543], ["Ga", 0.3345, 0.4992, 0.0538], ["Ga", 0.4996, 0.8336, 0.0548], ["Ga", 0.4997, 0.3334, 0.0543], ["Ga", 0.6676, 0.6663, 0.0539], ["Ga", 0.8329, 0.9992, 0.0543], ["Ga", 0.6659, 0.1652, 0.0544], ["Ga", 0.8334, 0.5002, 0.0543], ["Ga", 0.0007, 0.8335, 0.0545], ["Ga", 0.0012, 0.3329, 0.0544], ["N", 0.0, 0.5, 0.0677], ["N", 0.1667, 0.8333, 0.0677], ["N", 0.0, 0.0, 0.0677], ["N", 0.1667, 0.3333, 0.0677], ["N", 0.3333, 0.6667, 0.0677], ["N", 0.3333, 0.1667, 0.0677], ["N", 0.5, 0.5, 0.0677], ["N", 0.6667, 0.8333, 0.0677], ["N", 0.5, 0.0, 0.0677], ["N", 0.6667, 0.3333, 0.0677], ["N", 0.8333, 0.6667, 0.0677], ["N", 0.8333, 0.1667, 0.0677], ["Ga", 0.0, 0.5, 0.1086], ["Ga", 0.1667, 0.8333, 0.1086], ["Ga", 0.0, 0.0, 0.1086], ["Ga", 0.1667, 0.3333, 0.1086], ["Ga", 0.3333, 0.6667, 0.1086], ["Ga", 0.3333, 0.1667, 0.1086], ["Ga", 0.5, 0.5, 0.1086], ["Ga", 0.6667, 0.8333, 0.1086], ["Ga", 0.5, 0.0, 0.1086], ["Ga", 0.6667, 0.3333, 0.1086], ["Ga", 0.8333, 0.6667, 0.1086], ["Ga", 0.8333, 0.1667, 0.1086], ["N", 0.1667, 0.6667, 0.122], ["N", 0.3333, 1.0, 0.122], ["N", 0.1667, 0.1667, 0.122], ["N", 0.3333, 0.5, 0.122], ["N", 0.5, 0.8333, 0.122], ["N", 0.5, 0.3333, 0.122], ["N", 0.6667, 0.6667, 0.122], ["N", 0.8333, 1.0, 0.122], ["N", 0.6667, 0.1667, 0.122], ["N", 0.8333, 0.5, 0.122], ["N", 0.0, 0.8333, 0.122], ["N", 1.0, 0.3333, 0.122], ["Ga", 0.1667, 0.6667, 0.1629], ["Ga", 0.3333, 1.0, 0.1629], ["Ga", 0.1667, 0.1667, 0.1629], ["Ga", 0.3333, 0.5, 0.1629], ["Ga", 0.5, 0.8333, 0.1629], ["Ga", 0.5, 0.3333, 0.1629], ["Ga", 0.6667, 0.6667, 0.1629], ["Ga", 0.8333, 1.0, 0.1629], ["Ga", 0.6667, 0.1667, 0.1629], ["Ga", 0.8333, 0.5, 0.1629], ["Ga", 0.0, 0.8333, 0.1629], ["Ga", 1.0, 0.3333, 0.1629], ["N", 0.0, 0.5, 0.1763], ["N", 0.1667, 0.8333, 0.1763], ["N", 0.0, 0.0, 0.1763], ["N", 0.1667, 0.3333, 0.1763], ["N", 0.3333, 0.6667, 0.1763], ["N", 0.3333, 0.1667, 0.1763], ["N", 0.5, 0.5, 0.1763], ["N", 0.6667, 0.8333, 0.1763], ["N", 0.5, 0.0, 0.1763], ["N", 0.6667, 0.3333, 0.1763], ["N", 0.8333, 0.6667, 0.1763], ["N", 0.8333, 0.1667, 0.1763], ["Ga", 0.0, 0.5, 0.2172], ["Ga", 0.1667, 0.8333, 0.2172], ["Ga", 0.0, 0.0, 0.2172], ["Ga", 0.1667, 0.3333, 0.2172], ["Ga", 0.3333, 0.6667, 0.2172], ["Ga", 0.3333, 0.1667, 0.2172], ["Ga", 0.5, 0.5, 0.2172], ["Ga", 0.6667, 0.8333, 0.2172], ["Ga", 0.5, 0.0, 0.2172], ["Ga", 0.6667, 0.3333, 0.2172], ["Ga", 0.8333, 0.6667, 0.2172], ["Ga", 0.8333, 0.1667, 0.2172], ["N", 0.1667, 0.6667, 0.2306], ["N", 0.3333, 1.0, 0.2306], ["N", 0.1667, 0.1667, 0.2306], ["N", 0.3333, 0.5, 0.2306], ["N", 0.5, 0.8333, 0.2306], ["N", 0.5, 0.3333, 0.2306], ["N", 0.6667, 0.6667, 0.2306], ["N", 0.8333, 1.0, 0.2306], ["N", 0.6667, 0.1667, 0.2306], ["N", 0.8333, 0.5, 0.2306], ["N", 0.0, 0.8333, 0.2306], ["N", 1.0, 0.3333, 0.2306], ["H", 0.3333, 1.0, 0.2519], ["H", 0.1667, 0.1667, 0.2519], ["H", 0.3333, 0.5, 0.2519], ["H", 0.5, 0.8333, 0.2519], ["H", 0.6667, 0.6667, 0.2519], ["H", 0.6667, 0.1667, 0.2519], ["H", 0.8333, 0.5, 0.2519], ["H", 0.0, 0.8333, 0.2519], ["H", 1.0, 0.3333, 0.2519], ["Ge", 0.0387, 0.7636, 0.9388], ["Ge", 0.3119, 0.9206, 0.7043], ["O", 0.6434, 0.3645, 0.7563], ["O", 0.4333, 0.3427, 0.6641], ["O", 0.8757, 0.7005, 0.9601], ["O", 0.0705, 0.039, 0.7231], ["O", 0.6496, 0.4086, 0.8668], ["O", 0.5089, 0.8181, 0.7783], ["O", 0.9073, 0.0117, 0.8773], ["O", 0.3692, 0.7795, 0.9095], ["Ge", 0.0075, 0.1348, 0.8508], ["Ge", 0.7786, 0.0661, 0.8789], ["O", 0.8746, 0.1968, 0.853], ["Zr", 0.7062, 0.6997, 0.9366], ["O", 0.0474, 0.5101, 0.7742], ["O", 0.3606, 0.2614, 0.7506], ["Zr", 0.6716, 0.1497, 0.94], ["O", 0.009, 0.5043, 0.9635], ["O", 0.3239, 0.0832, 0.7], ["O", 0.0558, 0.9017, 0.9182], ["O", 0.7308, 0.1851, 0.7267], ["Ge", 0.3694, 0.2156, 0.8283], ["O", 0.0322, 0.0437, 0.9655], ["O", 0.3142, 0.5371, 0.7887], ["O", 0.5519, 0.2372, 0.9172], ["O", 0.8433, 0.3549, 0.8082], ["O", 0.9838, 0.6323, 0.6773], ["Zr", 0.8303, 0.3482, 0.7644], ["O", 0.0914, 0.175, 0.9155], ["O", 0.2239, 0.0474, 0.8232], ["O", 0.6403, 0.2975, 0.9635], ["Ge", 0.7545, 0.8484, 0.7023], ["O", 0.957, 0.5262, 0.6242], ["O", 0.1585, 0.283, 0.8632], ["O", 0.3912, 0.1779, 0.864], ["O", 0.4429, 0.9026, 0.7183], ["O", 0.6664, 0.842, 0.627], ["Ge", 0.7597, 0.5917, 0.8698], ["O", 0.5338, 0.549, 0.624], ["O", 0.0262, 0.8753, 0.6732], ["O", 0.5158, 0.9582, 0.9565], ["O", 0.819, 0.1749, 0.9639], ["Zr", 0.2322, 0.3549, 0.9021], ["O", 0.4956, 0.9703, 0.6254], ["O", 0.8118, 0.9032, 0.9285], ["O", 0.2293, 0.8441, 0.8636], ["O", 0.304, 0.8343, 0.6728], ["Zr", 0.9845, 0.5659, 0.8173], ["O", 0.4262, 0.3648, 0.9108], ["O", 0.1802, 0.3653, 0.7449], ["Ge", 0.7298, 0.2076, 0.6908], ["O", 0.2924, 0.3949, 0.6969], ["O", 0.1288, 0.5598, 0.848], ["O", 0.9436, 0.2437, 0.7694], ["Ge", 0.5025, 0.3216, 0.9458], ["O", 0.3422, 0.5361, 0.8752], ["O", 0.5612, 0.4946, 0.9602], ["O", 0.6452, 0.7157, 0.678], ["O", 0.3664, 0.3706, 0.8283], ["Zr", 0.5883, 0.9973, 0.747], ["Ge", 0.256, 0.495, 0.7185], ["Ge", 0.0057, 0.0102, 0.6592], ["O", 0.684, 0.971, 0.8224], ["O", 0.1539, 0.167, 0.6695], ["Ge", 0.4769, 0.2225, 0.7673], ["O", 0.1447, 0.8191, 0.7211], ["O", 0.8483, 0.7652, 0.7199], ["O", 0.3236, 0.6842, 0.625], ["Ge", 0.976, 0.5041, 0.7001], ["O", 0.5923, 0.7677, 0.9649], ["O", 0.1733, 0.823, 0.9627], ["Zr", 0.7509, 0.579, 0.7523], ["O", 0.1271, 0.7622, 0.8081], ["O", 0.8739, 0.4968, 0.7288], ["O", 0.1572, 0.4843, 0.9134], ["O", 0.9716, 0.0753, 0.8174], ["O", 0.7633, 0.6191, 0.9062], ["O", 0.4469, 0.0635, 0.7558], ["O", 0.1825, 0.8453, 0.6229], ["Ge", 0.2437, 0.8992, 0.8287], ["Ge", 0.2806, 0.2661, 0.6434], ["O", 0.6317, 0.2978, 0.6243], ["O", 0.8997, 0.6203, 0.8496], ["Zr", 0.8418, 0.1606, 0.8081], ["Ge", 0.5109, 0.8687, 0.8146], ["Ge", 0.5856, 0.3437, 0.6551], ["O", 0.9849, 0.0176, 0.6242], ["O", 0.8391, 0.712, 0.6261], ["Ge", 0.0317, 0.8761, 0.7105], ["O", 0.051, 0.6567, 0.9137], ["O", 0.7749, 0.1672, 0.9062], ["Ge", 0.9945, 0.0106, 0.9305], ["O", 0.4175, 0.9546, 0.8183], ["O", 0.8558, 0.5837, 0.7831], ["Zr", 0.1907, 0.6779, 0.885], ["O", 0.4355, 0.7122, 0.8348], ["O", 0.5329, 0.6889, 0.9174], ["O", 0.602, 0.6173, 0.7659], ["O", 0.6922, 0.1349, 0.7791], ["Ge", 0.4624, 0.7789, 0.9402], ["O", 0.8605, 0.9869, 0.679], ["O", 0.7154, 0.5263, 0.6598], ["O", 0.8988, 0.3418, 0.6822], ["Ge", 0.3144, 0.8259, 0.6378], ["Ge", 0.1495, 0.5008, 0.9493], ["Zr", 0.2718, 0.4832, 0.8335], ["Ge", 0.6629, 0.9996, 0.6398], ["Ge", 0.6666, 0.6768, 0.6435], ["O", 0.7986, 0.1411, 0.6241], ["Ge", 0.1171, 0.397, 0.7764], ["O", 0.3139, 0.1548, 0.6233], ["O", 0.0963, 0.3501, 0.8124], ["O", 0.4033, 0.6387, 0.7328], ["Zr", 0.2568, 0.2089, 0.7148], ["O", 0.6552, 0.0405, 0.6745], ["O", 0.3132, 0.6576, 0.9617], ["Ge", 0.8927, 0.6014, 0.6464], ["O", 0.2186, 0.357, 0.6247], ["O", 0.6117, 0.2648, 0.684], ["O", 0.6657, 0.6738, 0.8599], ["O", 0.6895, 0.8964, 0.7293], ["Ge", 0.4586, 0.6428, 0.7669], ["O", 0.1862, 0.3728, 0.961], ["O", 0.1491, 0.5587, 0.7071], ["O", 0.6116, 0.9276, 0.878], ["Ge", 0.5082, 0.2991, 0.8868], ["O", 0.4965, 0.2449, 0.8037], ["O", 0.3491, 0.2002, 0.9614], ["Zr", 0.5309, 0.7221, 0.8742]]}, "structure_after_r2scan": {"lattice_angstrom": [[9.567, 5.524, 0.0], [-9.567, 5.524, 0.0], [0.0, 0.0, 47.837]], "sites_fractional": [["Ga", 0.9939, 0.5045, 0.5875], ["Ga", 0.1674, 0.8352, 0.5854], ["Ga", 0.9995, 0.0026, 0.5864], ["Ga", 0.1705, 0.3351, 0.5881], ["Ga", 0.3295, 0.6655, 0.5865], ["Ga", 0.33, 0.1664, 0.5853], ["Ga", 0.5005, 0.5058, 0.5862], ["Ga", 0.6661, 0.8361, 0.5856], ["Ga", 0.4993, 0.0011, 0.5854], ["Ga", 0.6593, 0.3318, 0.5868], ["Ga", 0.8338, 0.672, 0.5852], ["Ga", 0.8305, 0.166, 0.5869], ["N", 0.1621, 0.665, 0.5726], ["N", 0.3351, 0.002, 0.5724], ["N", 0.1632, 0.1677, 0.5725], ["N", 0.3334, 0.5026, 0.5731], ["N", 0.4991, 0.8337, 0.5728], ["N", 0.4967, 0.3371, 0.573], ["N", 0.6684, 0.6722, 0.5728], ["N", 0.8321, 0.001, 0.5727], ["N", 0.6649, 0.1683, 0.5729], ["N", 0.8257, 0.5007, 0.5732], ["N", 0.0009, 0.8361, 0.5731], ["N", 0.9999, 0.3366, 0.5758], ["Ga", 0.166, 0.666, 0.5323], ["Ga", 0.3339, 0.0004, 0.5319], ["Ga", 0.166, 0.1671, 0.5323], ["Ga", 0.3331, 0.5002, 0.5325], ["Ga", 0.4997, 0.8331, 0.5322], ["Ga", 0.4998, 0.334, 0.5324], ["Ga", 0.6668, 0.6674, 0.532], ["Ga", 0.8333, 0.0002, 0.5322], ["Ga", 0.6664, 0.1669, 0.5323], ["Ga", 0.8322, 0.4997, 0.5324], ["Ga", 0.0005, 0.8341, 0.5322], ["Ga", 0.0006, 0.334, 0.5335], ["N", 0.0, 0.5, 0.5189], ["N", 0.1667, 0.8333, 0.5189], ["N", 0.0, 0.0, 0.5189], ["N", 0.1667, 0.3333, 0.5189], ["N", 0.3333, 0.6667, 0.5189], ["N", 0.3333, 0.1667, 0.5189], ["N", 0.5, 0.5, 0.5189], ["N", 0.6667, 0.8333, 0.5189], ["N", 0.5, 0.0, 0.5189], ["N", 0.6667, 0.3333, 0.5189], ["N", 0.8333, 0.6667, 0.5189], ["N", 0.8333, 0.1667, 0.5189], ["Ga", 0.0, 0.5, 0.4779], ["Ga", 0.1667, 0.8333, 0.4779], ["Ga", 0.0, 0.0, 0.4779], ["Ga", 0.1667, 0.3333, 0.4779], ["Ga", 0.3333, 0.6667, 0.4779], ["Ga", 0.3333, 0.1667, 0.4779], ["Ga", 0.5, 0.5, 0.4779], ["Ga", 0.6667, 0.8333, 0.4779], ["Ga", 0.5, 0.0, 0.4779], ["Ga", 0.6667, 0.3333, 0.4779], ["Ga", 0.8333, 0.6667, 0.4779], ["Ga", 0.8333, 0.1667, 0.4779], ["N", 0.1667, 0.6667, 0.4646], ["N", 0.3333, 1.0, 0.4646], ["N", 0.1667, 0.1667, 0.4646], ["N", 0.3333, 0.5, 0.4646], ["N", 0.5, 0.8333, 0.4646], ["N", 0.5, 0.3333, 0.4646], ["N", 0.6667, 0.6667, 0.4646], ["N", 0.8333, 1.0, 0.4646], ["N", 0.6667, 0.1667, 0.4646], ["N", 0.8333, 0.5, 0.4646], ["N", 0.0, 0.8333, 0.4646], ["N", 1.0, 0.3333, 0.4646], ["Ga", 0.1667, 0.6667, 0.4237], ["Ga", 0.3333, 1.0, 0.4237], ["Ga", 0.1667, 0.1667, 0.4237], ["Ga", 0.3333, 0.5, 0.4237], ["Ga", 0.5, 0.8333, 0.4237], ["Ga", 0.5, 0.3333, 0.4237], ["Ga", 0.6667, 0.6667, 0.4237], ["Ga", 0.8333, 1.0, 0.4237], ["Ga", 0.6667, 0.1667, 0.4237], ["Ga", 0.8333, 0.5, 0.4237], ["Ga", 0.0, 0.8333, 0.4237], ["Ga", 1.0, 0.3333, 0.4237], ["N", 0.0, 0.5, 0.4103], ["N", 0.1667, 0.8333, 0.4103], ["N", 0.0, 0.0, 0.4103], ["N", 0.1667, 0.3333, 0.4103], ["N", 0.3333, 0.6667, 0.4103], ["N", 0.3333, 0.1667, 0.4103], ["N", 0.5, 0.5, 0.4103], ["N", 0.6667, 0.8333, 0.4103], ["N", 0.5, 0.0, 0.4103], ["N", 0.6667, 0.3333, 0.4103], ["N", 0.8333, 0.6667, 0.4103], ["N", 0.8333, 0.1667, 0.4103], ["Ga", 0.0, 0.5, 0.3694], ["Ga", 0.1667, 0.8333, 0.3694], ["Ga", 0.0, 0.0, 0.3694], ["Ga", 0.1667, 0.3333, 0.3694], ["Ga", 0.3333, 0.6667, 0.3694], ["Ga", 0.3333, 0.1667, 0.3694], ["Ga", 0.5, 0.5, 0.3694], ["Ga", 0.6667, 0.8333, 0.3694], ["Ga", 0.5, 0.0, 0.3694], ["Ga", 0.6667, 0.3333, 0.3694], ["Ga", 0.8333, 0.6667, 0.3694], ["Ga", 0.8333, 0.1667, 0.3694], ["N", 0.1667, 0.6667, 0.356], ["N", 0.3333, 1.0, 0.356], ["N", 0.1667, 0.1667, 0.356], ["N", 0.3333, 0.5, 0.356], ["N", 0.5, 0.8333, 0.356], ["N", 0.5, 0.3333, 0.356], ["N", 0.6667, 0.6667, 0.356], ["N", 0.8333, 1.0, 0.356], ["N", 0.6667, 0.1667, 0.356], ["N", 0.8333, 0.5, 0.356], ["N", 0.0, 0.8333, 0.356], ["N", 1.0, 0.3333, 0.356], ["H", 0.3333, 1.0, 0.3347], ["H", 0.1667, 0.1667, 0.3347], ["H", 0.3333, 0.5, 0.3347], ["H", 0.5, 0.8333, 0.3347], ["H", 0.6667, 0.6667, 0.3347], ["H", 0.6667, 0.1667, 0.3347], ["H", 0.8333, 0.5, 0.3347], ["H", 0.0, 0.8333, 0.3347], ["H", 1.0, 0.3333, 0.3347], ["Ga", 0.0, 0.4966, 0.0017], ["Ga", 0.1669, 0.831, 0.9998], ["Ga", 0.0016, 0.0001, 0.0013], ["Ga", 0.1696, 0.3312, 0.9994], ["Ga", 0.3326, 0.6628, 0.0017], ["Ga", 0.3326, 0.1669, 0.999], ["Ga", 0.5081, 0.4991, 0.9988], ["Ga", 0.6602, 0.8285, 0.0003], ["Ga", 0.4989, 0.9923, 0.9989], ["Ga", 0.6653, 0.3284, 0.0017], ["Ga", 0.8434, 0.6692, 0.9996], ["Ga", 0.8355, 0.1657, 0.0011], ["N", 0.1675, 0.6645, 0.0144], ["N", 0.3361, 0.9997, 0.0117], ["N", 0.1698, 0.1686, 0.0141], ["N", 0.3408, 0.4995, 0.0127], ["N", 0.4963, 0.8305, 0.0142], ["N", 0.5008, 0.3324, 0.0139], ["N", 0.6734, 0.6663, 0.0124], ["N", 0.8296, 0.9946, 0.013], ["N", 0.6632, 0.1597, 0.0137], ["N", 0.8331, 0.498, 0.0131], ["N", 0.0035, 0.8333, 0.0142], ["N", 0.0029, 0.3309, 0.0141], ["Ga", 0.1669, 0.6669, 0.0546], ["Ga", 0.3341, 0.0004, 0.0534], ["Ga", 0.1678, 0.1677, 0.0543], ["Ga", 0.3346, 0.4994, 0.0538], ["Ga", 0.4994, 0.8336, 0.0547], ["Ga", 0.4994, 0.3333, 0.0542], ["Ga", 0.6676, 0.6662, 0.0537], ["Ga", 0.8328, 0.9991, 0.0541], ["Ga", 0.6656, 0.1651, 0.0543], ["Ga", 0.8332, 0.5002, 0.0543], ["Ga", 0.0005, 0.8332, 0.0545], ["Ga", 0.0009, 0.333, 0.0545], ["N", 0.0, 0.5, 0.0677], ["N", 0.1667, 0.8333, 0.0677], ["N", 0.0, 0.0, 0.0677], ["N", 0.1667, 0.3333, 0.0677], ["N", 0.3333, 0.6667, 0.0677], ["N", 0.3333, 0.1667, 0.0677], ["N", 0.5, 0.5, 0.0677], ["N", 0.6667, 0.8333, 0.0677], ["N", 0.5, 0.0, 0.0677], ["N", 0.6667, 0.3333, 0.0677], ["N", 0.8333, 0.6667, 0.0677], ["N", 0.8333, 0.1667, 0.0677], ["Ga", 0.0, 0.5, 0.1086], ["Ga", 0.1667, 0.8333, 0.1086], ["Ga", 0.0, 0.0, 0.1086], ["Ga", 0.1667, 0.3333, 0.1086], ["Ga", 0.3333, 0.6667, 0.1086], ["Ga", 0.3333, 0.1667, 0.1086], ["Ga", 0.5, 0.5, 0.1086], ["Ga", 0.6667, 0.8333, 0.1086], ["Ga", 0.5, 0.0, 0.1086], ["Ga", 0.6667, 0.3333, 0.1086], ["Ga", 0.8333, 0.6667, 0.1086], ["Ga", 0.8333, 0.1667, 0.1086], ["N", 0.1667, 0.6667, 0.122], ["N", 0.3333, 1.0, 0.122], ["N", 0.1667, 0.1667, 0.122], ["N", 0.3333, 0.5, 0.122], ["N", 0.5, 0.8333, 0.122], ["N", 0.5, 0.3333, 0.122], ["N", 0.6667, 0.6667, 0.122], ["N", 0.8333, 1.0, 0.122], ["N", 0.6667, 0.1667, 0.122], ["N", 0.8333, 0.5, 0.122], ["N", 0.0, 0.8333, 0.122], ["N", 1.0, 0.3333, 0.122], ["Ga", 0.1667, 0.6667, 0.1629], ["Ga", 0.3333, 1.0, 0.1629], ["Ga", 0.1667, 0.1667, 0.1629], ["Ga", 0.3333, 0.5, 0.1629], ["Ga", 0.5, 0.8333, 0.1629], ["Ga", 0.5, 0.3333, 0.1629], ["Ga", 0.6667, 0.6667, 0.1629], ["Ga", 0.8333, 1.0, 0.1629], ["Ga", 0.6667, 0.1667, 0.1629], ["Ga", 0.8333, 0.5, 0.1629], ["Ga", 0.0, 0.8333, 0.1629], ["Ga", 1.0, 0.3333, 0.1629], ["N", 0.0, 0.5, 0.1763], ["N", 0.1667, 0.8333, 0.1763], ["N", 0.0, 0.0, 0.1763], ["N", 0.1667, 0.3333, 0.1763], ["N", 0.3333, 0.6667, 0.1763], ["N", 0.3333, 0.1667, 0.1763], ["N", 0.5, 0.5, 0.1763], ["N", 0.6667, 0.8333, 0.1763], ["N", 0.5, 0.0, 0.1763], ["N", 0.6667, 0.3333, 0.1763], ["N", 0.8333, 0.6667, 0.1763], ["N", 0.8333, 0.1667, 0.1763], ["Ga", 0.0, 0.5, 0.2172], ["Ga", 0.1667, 0.8333, 0.2172], ["Ga", 0.0, 0.0, 0.2172], ["Ga", 0.1667, 0.3333, 0.2172], ["Ga", 0.3333, 0.6667, 0.2172], ["Ga", 0.3333, 0.1667, 0.2172], ["Ga", 0.5, 0.5, 0.2172], ["Ga", 0.6667, 0.8333, 0.2172], ["Ga", 0.5, 0.0, 0.2172], ["Ga", 0.6667, 0.3333, 0.2172], ["Ga", 0.8333, 0.6667, 0.2172], ["Ga", 0.8333, 0.1667, 0.2172], ["N", 0.1667, 0.6667, 0.2306], ["N", 0.3333, 1.0, 0.2306], ["N", 0.1667, 0.1667, 0.2306], ["N", 0.3333, 0.5, 0.2306], ["N", 0.5, 0.8333, 0.2306], ["N", 0.5, 0.3333, 0.2306], ["N", 0.6667, 0.6667, 0.2306], ["N", 0.8333, 1.0, 0.2306], ["N", 0.6667, 0.1667, 0.2306], ["N", 0.8333, 0.5, 0.2306], ["N", 0.0, 0.8333, 0.2306], ["N", 1.0, 0.3333, 0.2306], ["H", 0.3333, 1.0, 0.2519], ["H", 0.1667, 0.1667, 0.2519], ["H", 0.3333, 0.5, 0.2519], ["H", 0.5, 0.8333, 0.2519], ["H", 0.6667, 0.6667, 0.2519], ["H", 0.6667, 0.1667, 0.2519], ["H", 0.8333, 0.5, 0.2519], ["H", 0.0, 0.8333, 0.2519], ["H", 1.0, 0.3333, 0.2519], ["Ge", 0.0342, 0.7584, 0.9386], ["Ge", 0.306, 0.8987, 0.7044], ["O", 0.6401, 0.3514, 0.7564], ["O", 0.4295, 0.3293, 0.6651], ["O", 0.8705, 0.6933, 0.9598], ["O", 0.0687, 0.0203, 0.7219], ["O", 0.6397, 0.4083, 0.8656], ["O", 0.5049, 0.8023, 0.7779], ["O", 0.9017, 0.0047, 0.8788], ["O", 0.3585, 0.7711, 0.9098], ["Ge", 0.001, 0.1243, 0.8517], ["Ge", 0.7722, 0.0583, 0.8797], ["O", 0.8671, 0.1845, 0.8531], ["Zr", 0.7023, 0.6965, 0.937], ["O", 0.041, 0.4938, 0.7746], ["O", 0.3586, 0.2484, 0.7489], ["Zr", 0.6704, 0.1482, 0.9401], ["O", 0.0069, 0.5019, 0.9634], ["O", 0.3223, 0.062, 0.6988], ["O", 0.0462, 0.8916, 0.9169], ["O", 0.7248, 0.17, 0.7267], ["Ge", 0.3645, 0.2027, 0.8283], ["O", 0.0427, 0.0246, 0.9653], ["O", 0.3099, 0.5235, 0.789], ["O", 0.5553, 0.2385, 0.9167], ["O", 0.8365, 0.3395, 0.8084], ["O", 0.9786, 0.6159, 0.6781], ["Zr", 0.8236, 0.332, 0.7648], ["O", 0.0893, 0.1708, 0.9169], ["O", 0.2199, 0.0341, 0.8229], ["O", 0.6393, 0.2965, 0.9635], ["Ge", 0.7501, 0.8348, 0.702], ["O", 0.9577, 0.5238, 0.6244], ["O", 0.1502, 0.274, 0.864], ["O", 0.3928, 0.1662, 0.8637], ["O", 0.4319, 0.877, 0.72], ["O", 0.6616, 0.8322, 0.6269], ["Ge", 0.7565, 0.5896, 0.869], ["O", 0.5301, 0.5374, 0.6242], ["O", 0.0148, 0.854, 0.6721], ["O", 0.5139, 0.956, 0.9561], ["O", 0.8179, 0.1715, 0.9638], ["Zr", 0.2283, 0.3487, 0.9023], ["O", 0.4924, 0.9626, 0.6256], ["O", 0.8093, 0.9028, 0.9306], ["O", 0.2254, 0.8334, 0.863], ["O", 0.3044, 0.8143, 0.6731], ["Zr", 0.9789, 0.5524, 0.8173], ["O", 0.4215, 0.3568, 0.9106], ["O", 0.1745, 0.3495, 0.7457], ["Ge", 0.7281, 0.1954, 0.6909], ["O", 0.2788, 0.3725, 0.6966], ["O", 0.1252, 0.5471, 0.8483], ["O", 0.937, 0.2273, 0.7699], ["Ge", 0.5015, 0.3195, 0.9453], ["O", 0.3438, 0.5269, 0.8751], ["O", 0.5571, 0.4921, 0.9598], ["O", 0.6376, 0.7053, 0.6777], ["O", 0.3574, 0.355, 0.8291], ["Zr", 0.5834, 0.9821, 0.7469], ["Ge", 0.2503, 0.4756, 0.7189], ["Ge", 0.0008, 0.9942, 0.6586], ["O", 0.6783, 0.9548, 0.8224], ["O", 0.152, 0.1477, 0.6688], ["Ge", 0.4724, 0.2097, 0.7666], ["O", 0.1368, 0.7981, 0.7204], ["O", 0.8418, 0.7487, 0.7194], ["O", 0.3216, 0.6752, 0.6244], ["Ge", 0.9736, 0.4891, 0.7007], ["O", 0.5874, 0.7632, 0.9649], ["O", 0.1695, 0.8178, 0.9622], ["Zr", 0.7479, 0.5657, 0.7527], ["O", 0.1237, 0.7475, 0.8079], ["O", 0.8696, 0.4805, 0.7292], ["O", 0.1547, 0.4791, 0.9135], ["O", 0.9678, 0.0622, 0.8185], ["O", 0.7539, 0.618, 0.9053], ["O", 0.4441, 0.0513, 0.7553], ["O", 0.1829, 0.84, 0.6233], ["Ge", 0.2395, 0.8861, 0.828], ["Ge", 0.2784, 0.2576, 0.6435], ["O", 0.6337, 0.2966, 0.6243], ["O", 0.8976, 0.6097, 0.85], ["Zr", 0.8357, 0.1458, 0.8084], ["Ge", 0.5059, 0.8552, 0.8139], ["Ge", 0.5843, 0.3361, 0.6554], ["O", 0.9782, 0.0046, 0.6239], ["O", 0.8348, 0.7028, 0.6262], ["Ge", 0.0249, 0.8555, 0.7095], ["O", 0.0425, 0.6489, 0.9135], ["O", 0.772, 0.1649, 0.9061], ["Ge", 0.9925, 0.0043, 0.9308], ["O", 0.4125, 0.9411, 0.8172], ["O", 0.8523, 0.5699, 0.7836], ["Zr", 0.1828, 0.6687, 0.8851], ["O", 0.4298, 0.7011, 0.8347], ["O", 0.5306, 0.6882, 0.9168], ["O", 0.5991, 0.602, 0.767], ["O", 0.6857, 0.1191, 0.7794], ["Ge", 0.4586, 0.7757, 0.9396], ["O", 0.8576, 0.973, 0.6788], ["O", 0.7123, 0.5199, 0.6602], ["O", 0.8988, 0.3268, 0.6828], ["Ge", 0.3121, 0.8154, 0.6379], ["Ge", 0.1474, 0.4977, 0.9494], ["Zr", 0.266, 0.4718, 0.8337], ["Ge", 0.6591, 0.9892, 0.6399], ["Ge", 0.663, 0.6661, 0.6436], ["O", 0.7931, 0.1321, 0.6242], ["Ge", 0.1105, 0.3806, 0.7768], ["O", 0.3158, 0.1516, 0.6228], ["O", 0.0902, 0.3364, 0.813], ["O", 0.4033, 0.6153, 0.7326], ["Zr", 0.2546, 0.1883, 0.7132], ["O", 0.6514, 0.0277, 0.6748], ["O", 0.311, 0.6537, 0.9616], ["Ge", 0.8908, 0.5948, 0.647], ["O", 0.2137, 0.3474, 0.6254], ["O", 0.6143, 0.2576, 0.6838], ["O", 0.6698, 0.6767, 0.8576], ["O", 0.6857, 0.8825, 0.7291], ["Ge", 0.4548, 0.6258, 0.7671], ["O", 0.1816, 0.3687, 0.9615], ["O", 0.1467, 0.5438, 0.7079], ["O", 0.6049, 0.9199, 0.8787], ["Ge", 0.5048, 0.2932, 0.8862], ["O", 0.4894, 0.2347, 0.803], ["O", 0.3494, 0.1975, 0.9612], ["Zr", 0.5303, 0.715, 0.8732]]}, "definitions": "The barrier for holes is the channel's valence edge less the insulator's, and that for electrons is the insulator's conduction edge less the channel's. By our own rule, the glass's valence edge passes over one filled level for every 20 anions, which in oxides usually puts it 0.2 to 0.7 eV under the highest, and with nitrogen can put it further. Its conduction edge passes over up to as many empty levels that are spread over fewer than ten atoms.", "run_times": ["r²SCAN and HSE06 on the channel's crystal (4 atoms): 11 s on 16 vCPUs (Intel Xeon).", "melt, quench and vibrations of the glass with PET-MAD, 6 runs (111 atoms): 2,036 to 2,471 s each on 4 vCPUs (AMD EPYC).", "r²SCAN relaxation of the glass in the DFT code, 6 runs (111 atoms): 193 to 718 s each on 16 vCPUs (AMD EPYC, Intel Xeon).", "levels of the glass in the DFT code, once with HSE06 and twice with dielectric-dependent PBE0, 6 runs (111 atoms): 294 to 1,999 s each on 16 vCPUs (AMD EPYC, Intel Xeon).", "melt and quench of the insulator on the channel with PET-MAD, 10 runs (297 atoms): 1,372 to 2,050 s each on 16 vCPUs (AMD EPYC).", "r²SCAN relaxation of the stack in the DFT code, 10 runs (387 atoms): 404 to 2,737 s each on 16 vCPUs (AMD EPYC, Intel Xeon)."]}